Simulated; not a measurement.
{"formula": "Ca2Hf7O16", "space_group": "R-3", "property": "point defect", "of": {"defect": "Ca vacancy"}, "method": {"name": "r²SCAN supercell at one k-point, searched from several starting structures in PBEsol, corrected for its size, and set against HSE06's band edges", "program": "VASP 6.6.1, with our DFT code for the band edges and the permittivity, and pydefect 0.10.1 for the correction", "known_error": "This sort of defect wasn't checked systematically, but donors' levels deeper than 0.1 eV were 0.4 eV from measured ones on average, and anion vacancies' 0.6 eV, and localised holes were up to 0.8 eV too deep; formation energies were 0.5 eV off for Schottky and Frenkel pairs, nearly all in halides, and a like calculation of neutral oxygen vacancies was 0.8 eV off."}, "notes": ["Charges from +4 to −2 were calculated, in a supercell of 75 atoms whose images lie 9.5 Å apart. There, at one mean-value k-point, away from Γ, VASP relaxed 51 defect structures with PBEsol, and then, with r²SCAN, the best at each charge that the defect held. A relaxation stops, often at its first step in the second functional, once it is predicted to gain under 4 meV more in the first or 8 meV in the second, and that gain is counted. One that runs out of steps may have up to 50 meV left. The size correction (after Kumagai and Oba) uses a static permittivity of 18.3 to 18.9 by axis.", "At a charge of 0 or above, the vacancy's holes can bond the anions around it in many ways. So further starting structures brought those anions together, or moved one towards the empty site. The most promising new structures, if any, were also relaxed in r²SCAN, and count where it finds them clearly lower. A still lower one isn't ruled out.", "The remaining notes are on the crystal's structure and ground state.", "The gap in r²SCAN is typically 20 to 30% too narrow, by our tests."], "caution": "Some of these results are doubtful; see the notes after them.", "values": {"host_band_gap_eV": 5.98, "stable_charges": null, "transition_levels": [{"charges": "+2/+1", "above_valence_band_eV": 0.56, "below_conduction_band_eV": 5.42}, {"charges": "+1/0", "above_valence_band_eV": null, "below_conduction_band_eV": null}, {"charges": "0/-1", "above_valence_band_eV": null, "below_conduction_band_eV": null}, {"charges": "-1/-2", "above_valence_band_eV": 1.28, "below_conduction_band_eV": 4.7, "kind": "hole localised at the defect"}], "formation_energy_with_fermi_level_at_valence_band_top_eV": {"+4": 2.62, "+2": 2.33, "+1": 2.88, "0": null, "-1": 4.92, "-2": 6.2}, "formation_energy_with_fermi_level_in_mid_gap_eV": 0.22, "growth_for_these_energies": {"favours_the_defect": "most", "chemical_potentials_from_elements_at_0_K_eV": {"Ca": -5.76}, "in_equilibrium_with": ["O₂ gas at 1000 K and 1 bar", "solid HfO₂ from the Materials Project", "solid CaHfO₃ from the Materials Project"]}, "opposite_growth": {"chemical_potentials_from_elements_at_0_K_eV": {"Ca": -1.19}, "in_equilibrium_with": ["solid HfO₂ from the Materials Project", "solid CaHfO₃ from the Materials Project", "solid Hf₆O (structure by analogy)"], "adds_to_formation_energy_eV": 4.57}, "unpaired_electrons": {"+2": 2, "+1": 1, "0": 0, "-1": 1, "-2": 0}, "capture_of_a_carrier": {"charge_before": -1, "captures": "electron", "zero_phonon_line_eV": 4.7, "relaxation_energy_eV": 1.3, "mean_phonon_energy_meV": 48, "huang_rhys_factor": 27.2, "classical_barrier_to_nonradiative_capture_eV": 2.21, "emission_peak_if_radiative_eV": 3.39, "emission_width_at_300_K_eV": 0.69}}, "structure": {"cell": {"a": 6.327, "c": 26.355}, "sites": [["Ca", "6c", 0, 0, 0.3333], ["Hf", "3a", 0, 0, 0], ["Hf", "18f", 0.0016, 0.3725, 0.8859], ["O", "6c", 0, 0, 0.238], ["O", "6c", 0, 0, 0.4263], ["O", "18f", 0.0076, 0.2882, 0.9596], ["O", "18f", 0.0135, 0.2876, 0.1361]], "relaxed_in": "r²SCAN", "starting_structure": "a calculated one from the Materials Project"}, "ground_state": {"method": "r²SCAN", "program": "our DFT code", "energy_above_hull_meV_per_atom": 3, "magnetic_order": "none"}, "notes_on_the_results": {"notes": ["Aligned by the mean electrostatic potential, HSE06's valence-band top lies 0.70 eV below r²SCAN's, and its conduction-band bottom 0.42 eV above r²SCAN's, whose gap is 4.86 eV with the supercell's settings. These values leave out spin–orbit coupling, which hardly changes the ground state's gap. Unless it is said below, a deep level stays put while those edges move, so its depth changes by that edge's shift.", "At the level (−1/−2) the hole is localised on a single O (one with 1 Ca and 2 Hf neighbours). Its energy is taken from the orbital that it empties, in the distorted cell with that orbital filled, since r²SCAN would spread it out, and moves with the valence-band top from r²SCAN to HSE06.", "At a charge of −2, its 8 nearest O (at first 2.45 to 2.55 Å away) move by 0.1 to 0.3 Å outwards. At a charge of +1, with one unpaired electron and 89% of the atoms' spin on two O, one O atom nearby moves 1.8 Å, and then has 1 O at 1.36 Å. At a charge of +2, with two unpaired electrons and 80% of the atoms' spin on three O, one O atom nearby moves 1.7 Å, and then has 1 O at 1.35 Å. At a charge of −1 the defect has the localised hole. 77% of its orbital is on one O. The O's 2 bonds to Hf, of 1.96 to 2.02 Å, lengthen by 0.16 Å, and its bond to Ca, of 2.56 Å, lengthens by 0.08 Å.", "At a charge of +4 it or the atoms near it can rearrange, but the best such structure that was found misses being stable by 0.29 eV where it comes nearest: one O atom nearby moves 1.4 Å, and then has 1 O at 1.42 Å, while 2 other O atoms move 1.1 to 1.4 Å towards the site, and 5 atoms have between them formed 3 O–O bonds of 1.42 to 1.55 Å.", "These energies put the crystal 3 meV per atom above its competing phases of other formulas, which is within the functional's error, so it is taken as level with them, which narrows the chemical potentials' range or fixes them.", "At a charge of −1 the defect can capture an electron from the conduction-band bottom, which frees 4.70 eV. The atoms then move, by 3.2 amu^½ Å in mass-weighted distance, and give 1.30 eV to phonons, so the emission peaks at 3.39 eV. Of that relaxation, 0.37 eV is the correction for the cell's size, mostly for the ions' polarisation beyond it. The motion and its forces are only those within the cell. By the forces that set off that motion, the phonons' mean energy is 48 meV, and so the Huang–Rhys factor is 27. That makes the band 0.59 eV wide at half its height in the cold, and 0.69 eV at 300 K. The two states' parabolas cross 2.2 eV up, which is the classical barrier to capture without light. Any error in HSE06's gap passes into these energies. Stiff modes rule the phonons' mean energy, so the Huang–Rhys factor is a lower bound. The electron is taken from its band's edge, though by this method it first traps itself in this crystal, by perhaps 1.08 eV, which would lower the zero-phonon line by as much. In our tests in GaN, this method's emission peaks were 0.15 to 0.9 eV too low.", "The closed shell at a charge of 0 came out unstable beside a stable open one, from whose structure it wasn't started. So a lower form or spin of it may have been missed, and its energy and levels aren't settled. By this method a hole also traps itself in the perfect crystal, by 0.66 eV, so no more than the rest of its depth binds it to the defect.", "These numbers aren't settled, and are only for information. The charges that came out stable are +2, +1, −1 and −2. With the Fermi level at the valence-band top, the formation energy came out at 4.11 eV at a charge of 0. Counted from the valence-band top, the runs put the level (+1/−1) at 1.02 eV.", "O₂ is taken as no richer than at 1000 K and 1 bar, and all else is at 0 K. With the Fermi level less than 2.88 eV below the conduction-band bottom its energy is below zero, so it would form until it had pushed the Fermi level back.", "The level (+2/+1) lies inside r²SCAN's own valence band, and would leave the gap if it moved with that edge to HSE06's. By this method, the last hole at a charge of +2 is bound hardly more deeply, if at all, than one that traps itself in the perfect crystal, which gains 0.66 eV with its self-interaction avoided. So it may belong or pass to the host, and that charge may not be stable. Its structure at a charge of 0 isn't described here, and may differ by bonds that are broken or made. Each charge's spin was chosen at a k-point that splits degenerate levels, and in PBEsol unless another came close there, so a higher one may be the true one. Only the nearest neighbours are listed, so longer bonds may be left out. HSE06 often makes so wide a gap too narrow, by a few tenths of an eV or, in the widest, by over 2 eV, so levels may lie further from one edge or both than is given, and one just inside the true gap may be missed. The edges' error also passes into the formation energies of charged states, and of those with a shallow or localised carrier."]}, "run_times": {"this_property": ["Our DFT code, r²SCAN single point (25 atoms, 32 k-points): 12 s on 4 vCPUs (Intel Xeon 6975P-C).", "Our DFT code, HSE06 single point with band energies (25 atoms, 25 k-points, bands at 2 k-points): 86 s on 16 vCPUs (AMD EPYC).", "Our DFT code, r²SCAN single point with band energies (25 atoms, 81 k-points, bands at 4 k-points): 24 s on 4 vCPUs (Intel Xeon 6975P-C).", "Our DFT code, r²SCAN DFPT Γ-point phonons, permittivity and Born charges with their ground state (25 atoms, 32 k-points, further k-points of its own for the field's response): 3.0 min on 4 vCPUs (AMD EPYC 9R45).", "pydefect, finite-size charge corrections, 58 runs: 2 to 3 s each on 4 vCPUs, summing to 2.2 min.", "Its runs, timed or not, include those on the perfect crystal, and any on an element, but not those behind its hull of competing phases."]}}